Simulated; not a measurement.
{"formula": "MgIn3Bi2", "space_group": "I4_1/amd", "property": "electric field gradients and quadrupole couplings", "method": {"name": "r²SCAN+rVV10", "program": "dft", "known_error": "In our tests on 74 crystals, 83 quadrupole couplings of various elements lay typically 10% from the measured ones, and within 25% four times in five, though small ones can be far off."}, "notes": ["The gradients are for atoms at rest. Vzz is the tensor's principal value of largest size. A coupling is the size of eQVzz/h, for the isotope's tabulated quadrupole moment Q (Stone, IAEA, INDC(NDS)-0833, 2021, and for Bi arXiv:2503.19488). A site's number counts its element's sites in the structure's order. The gradients are calculated with harder PAW data than usual, which can change the gradients at elements other than Bi by about a tenth.", "Spin–orbit coupling is left out, which can move the gradients at and beside In and Bi. In our tests it moved some heavy elements' by next to nothing, and Bi's in Bi₂Se₃ by over half.", "At Mg, In1 and In2, a coarser mesh of k-points may change the gradient by up to a quarter, or by 0.04 × 10²¹ V/m² where it is small."], "caution": "Some of these results are doubtful; see the notes after them.", "values": {"sites": {"Mg": {"Vzz_1e21_V_per_m2": -0.18, "asymmetry": 0.0, "isotope": "25Mg", "quadrupole_coupling_size_MHz": 0.85, "highest_NQR_line_MHz": 0.255}, "In1": {"Vzz_1e21_V_per_m2": 1.41, "asymmetry": 0.0, "isotope": "115In", "quadrupole_coupling_size_MHz": 26.4, "highest_NQR_line_MHz": 4.4}, "In2": {"Vzz_1e21_V_per_m2": 4.83, "asymmetry": 0.43, "isotope": "115In", "quadrupole_coupling_size_MHz": 90.2, "highest_NQR_line_MHz": 14.8}, "Bi": {"Vzz_1e21_V_per_m2": 23.8, "asymmetry": 0.86, "Vzz_axis": "at right angles to c", "isotope": "209Bi", "quadrupole_coupling_size_MHz": 243, "highest_NQR_line_MHz": 37.9}}}, "structure": {"origin_choice": 2, "cell": {"a": 4.728, "c": 30.164}, "sites": [["Mg", "4a", 0, 0.75, 0.125], ["In", "4b", 0, 0.25, 0.375], ["In", "8e", 0, 0.25, 0.2152], ["Bi", "8e", 0, 0.25, 0.059]], "relaxed_in": "r²SCAN+rVV10", "starting_structure": "a calculated one from the Alexandria database"}, "ground_state": {"method": "r²SCAN+rVV10", "program": "dft", "energy_above_hull_meV_per_atom": 69, "magnetic_order": "none"}, "notes_on_the_results": {"notes": ["By Löwdin's projections, Bi's p orbital along the axis of Vzz holds 1.00 electrons, and the two across it 1.21 each on average. These counts move charge from anions to cations, so they compare only between sites with like neighbours, and to about 0.03 electron. In our tests such counts followed large changes of a gradient, but not always those of about 10%.", "Where the asymmetry is near 1, Vzz's sign and axis say little."]}, "run_times": {"this_property": ["r²SCAN+rVV10 single point with electric field gradients (12 atoms, 675 k-points, 800 eV cutoff): 45 s on 16 vCPUs (AMD EPYC).", "r²SCAN+rVV10 single point with electric field gradients (12 atoms, 256 k-points, 800 eV cutoff): 88 s on 4 vCPUs (AMD EPYC).", "r²SCAN+rVV10 single point (12 atoms, 256 k-points): 43 s on 4 vCPUs (AMD EPYC).", "Together these used 21 vCPU-minutes."]}}